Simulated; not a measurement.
{"formula": "Ag2B2SeS3", "space_group": "C2", "property": "Seebeck coefficient against doping and temperature", "of": {"carriers": "electrons"}, "method": {"name": "Boltzmann equation at a constant relaxation time, on r²SCAN's bands with spin–orbit coupling", "program": "The DFT code and BoltzTraP2 26.3.1", "known_error": "In our only tests with gaps over 1 eV in r²SCAN, on three oxides and TiCoSb, whose gaps reach 2.2 eV, it fell short of all 14 measured coefficients, typically by a third."}, "notes": ["BoltzTraP2 interpolated the bands from 413 k-points that symmetry leaves distinct, and misses further points near the edges by about 3 meV.", "Each mass is that of one parabolic band with as many electrons and the same conductivity or Seebeck coefficient.", "The values without an axis are for grains of all orientations side by side. In so low a symmetry the axes are the conductivity's principal ones, which are found anew at each doping and temperature.", "While one sign of carrier conducts, the coefficient depends on how the relaxation time changes with energy, and not on its length. The second set of values has scattering in proportion to the density of states, which in doped crystals missed measurements by more, nearly always falling short, and sometimes had the wrong sign.", "Doping only moves the Fermi level in the static crystal's bands, which is crude at 10²¹ per cm³. Phonon drag and polarons are left out, and whether the crystal can be so doped or so heated isn't calculated.", "The remaining notes are on the crystal's structure and ground state.", "r²SCAN puts Cu's and Ag's filled d levels too high, so such a compound's gap is typically 0.6 to 1.1 eV too narrow, and can close."], "caution": "Some of these results are doubtful; see the notes after them.", "values": {"net_doping_per_cm3": [1e+18, 1e+19, 1e+20, 1e+21], "seebeck_coefficient_microvolt_per_K": {"300 K": [-371, -184, -56, null], "600 K": [-467, -273, -119, -72], "900 K": [-542, -347, -182, -101]}, "seebeck_coefficient_with_scattering_by_density_of_states_microvolt_per_K": {"300 K": [-320, -140, -27, null], "600 K": [-408, -215, -53, 20], "900 K": [-460, -264, -87, 20]}, "seebeck_coefficient_by_axis_microvolt_per_K": {"best conducting": {"300 K": [-372, -185, -58, null], "600 K": [-468, -275, -118, -58], "900 K": [-540, -345, -176, -84]}, "second": {"300 K": [-370, -183, -56, null], "600 K": [-466, -272, -120, -88], "900 K": [-546, -352, -190, -120]}, "third": {"300 K": [-370, -182, -55, null], "600 K": [-465, -272, -119, -72], "900 K": [-542, -347, -183, -102]}}, "conductivity_over_relaxation_time_1e18_per_ohm_m_s": {"300 K": [0.072, 0.71, 6.5, null], "600 K": [0.068, 0.68, 6.2, 42], "900 K": [0.062, 0.62, 5.7, 37]}, "conductivity_over_relaxation_time_by_axis_1e18_per_ohm_m_s": {"best conducting": {"300 K": [0.092, 0.91, 8.5, null], "600 K": [0.088, 0.87, 8.1, 49], "900 K": [0.08, 0.79, 7.3, 43]}, "second": {"300 K": [0.065, 0.64, 5.7, null], "600 K": [0.061, 0.61, 5.5, 42], "900 K": [0.056, 0.55, 5.1, 38]}, "third": {"300 K": [0.059, 0.59, 5.2, null], "600 K": [0.056, 0.55, 5.0, 34], "900 K": [0.05, 0.5, 4.6, 30]}}, "fermi_level_above_the_conduction_band_bottom_eV": {"300 K": [-0.04, 0.03, 0.19, null], "600 K": [-0.15, -0.02, 0.17, 0.48], "900 K": [-0.28, -0.1, 0.13, 0.44]}, "conductivity_mass_in_electron_masses": {"300 K": [0.39, 0.4, 0.44, null], "600 K": [0.41, 0.42, 0.45, 0.68], "900 K": [0.45, 0.46, 0.5, 0.76]}, "seebeck_mass_in_electron_masses": {"300 K": [0.38, 0.39, 0.41, null], "600 K": [0.41, 0.41, 0.48, 1.2], "900 K": [0.49, 0.49, 0.59, 1.2]}, "highest_power_factor_over_relaxation_time_1e10_W_per_m_K2_s": {"300 K": 5.8, "600 K": 22, "900 K": 38}, "doping_at_that_power_factor_per_cm3": {"300 K": 9e+20, "600 K": 1e+21, "900 K": 1e+21}, "seebeck_coefficient_at_that_power_factor_microvolt_per_K": {"300 K": -37, "600 K": -72, "900 K": -101}, "with_a_coefficient_of_at_least_100_microvolt_per_K": {"highest_power_factor_over_relaxation_time_1e10_W_per_m_K2_s": {"300 K": 2.6, "600 K": 11}, "doping_at_that_power_factor_per_cm3": {"300 K": 2e+19, "600 K": 2e+20}, "seebeck_coefficient_at_that_power_factor_microvolt_per_K": {"300 K": -130, "600 K": -100}}, "gap_of_these_bands_eV": 2.13}, "structure": {"cell": {"a": 10.075, "b": 5.472, "c": 5.699, "beta": 121.21}, "sites": [["Ag", "4c", 0.1391, 0, 0.8991], ["B", "4c", 0.1289, 0.463, 0.3893], ["Se", "2a", 0, 0.6348, 0], ["S", "2b", 0, 0.296, 0.5], ["S", "4c", 0.2593, 0.2235, 0.3529]], "relaxed_in": "r²SCAN", "starting_structure": "a guess, made by putting other elements into a known structure and scaling its cell"}, "ground_state": {"method": "r²SCAN", "program": "dft", "energy_above_hull_meV_per_atom": 83, "magnetic_order": "none"}, "notes_on_the_results": {"notes": ["The bands have a gap of 2.13 eV, against a gap of 2.17 eV without spin–orbit coupling.", "Within 0.3 eV of their bottom, the conduction bands have minima at Γ (one valley) and at a point near k = (0, 0.67, 0) (2 valleys, in one spin–orbit branch, 0.30 eV higher). Here k is in the reciprocal axes of the conventional cell. Valleys with a barrier of under 15 meV between them count as one. Where the coupling parts the spins, a valley that is named for a point may lie beside it.", "A null Seebeck coefficient at one doping is where the Fermi level would lie over 0.5 eV beyond the gap, which wasn't calculated.", "The highest power factor is sought among the dopings of 10¹⁷ to 10²¹ per cm³ that give the coefficient the carriers' own sign, and leave the Fermi level within 0.5 eV of the gap. At 300, 600 and 900 K it is still rising at one of those limits. At 300 and 600 K its coefficient is under 100 μV/K in size, so the carriers' own conduction of heat would leave a poor thermoelectric."]}, "run_times": {"this_property": ["r²SCAN+SOC single point with band energies, 3 runs (8 atoms, 72 k-points): from 13 s (bands at 69 k-points) to 37 s (bands at 296 k-points) on 16 vCPUs (AMD EPYC), summing to 69 s.", "BoltzTraP2, band interpolation and Boltzmann transport (8 atoms, 12 bands, 413 irreducible k-points): 11 s on 4 vCPUs (AMD EPYC).", "BoltzTraP2, band interpolation and search for valleys (8 atoms, 12 bands, 413 irreducible k-points): 5 s on 4 vCPUs (AMD EPYC).", "Together these used 19 vCPU-minutes."]}}